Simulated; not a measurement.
{"formula": "RuIrZnGa", "space_group": "F-43m", "property": "relaxed structure and formation energy", "method": {"name": "r²SCAN", "program": "dft", "known_error": "On alloys and other crystals with few anions or none in our tests, it missed measured formation enthalpies by 0.05 eV per atom and volumes by 1.5% on average. Its competing phases and elements may have used any of our builds. Put on one zero, their energies agreed within 0.13 meV per atom in nine of ten, but about one magnetic run in fifty ended in another state."}, "notes": ["A learned potential took the relaxation's first steps, and DFT finished it. No distortion of lower symmetry was looked for, except any that an order of spins or orbitals brings, so the crystal may be unstable against one.", "The values with spin–orbit coupling rest on a further run, with no atom moved and the spins started along c. All the others leave it out.", "The hull is built from a list of measured and predicted phases of these elements, in the same method. Most of those were relaxed by a learned potential and then loosely by DFT, which in a few left the potential's cell as it was.", "In our tests the cohesive energies of 22 transition metals missed by 0.4 eV per atom on average, and a compound carries its elements' errors in proportion.", "The states at the Fermi level are averaged over about 0.1 eV.", "The formation energy is relative to hcp Ru, fcc Ir, hcp Zn and α-Ga.", "Our list of phases has no other structure of this formula, so none was compared."], "caution": "Some of these results are doubtful; see the notes after them.", "values": {"formation_energy_eV_per_atom": -0.271, "energy_above_hull_meV_per_atom": 73, "cohesive_energy_eV_per_atom": 4.7, "band_gap_eV": 0.0, "states_at_fermi_level_per_eV_per_atom": 0.88, "unenhanced_sommerfeld_coefficient_mJ_per_K2_per_mol_of_atoms": 2.08, "density_g_per_cm3": 13.16, "volume_Å3_per_atom": 13.52, "magnetic_order": "ferromagnetic", "kind_of_order_is_decided_in_this_method": false, "net_moment_μB_per_formula_unit": 0.19, "formation_energy_with_spin_orbit_eV_per_atom": -0.263, "band_gap_with_spin_orbit_eV": 0.0, "dimensions_of_bonding": 3, "is_polar": false, "nearest_neighbours_Å": {"Ir–Zn": 2.6, "Ru–Ga": 2.6}, "neighbours": {"Ru": "4 Ga at 2.60 Å, 4 Zn at 2.60 Å and 6 Ir at 3.00 Å", "Ir": "4 Zn at 2.60 Å, 4 Ga at 2.60 Å and 6 Ru at 3.00 Å", "Zn": "4 Ir at 2.60 Å, 4 Ru at 2.60 Å and 6 Ga at 3.00 Å", "Ga": "4 Ru at 2.60 Å, 4 Ir at 2.60 Å and 6 Zn at 3.00 Å"}, "lowest_mixture_of_other_formulas": [{"formula": "RuIrGa2", "space_group": "Fm-3m", "share_of_atoms": 0.474, "formation_energy_eV_per_atom": -0.46, "structure_is_from": "the Materials Project"}, {"formula": "Ir4Zn9", "space_group": "I4/mmm", "share_of_atoms": 0.342, "formation_energy_eV_per_atom": -0.305, "structure_is_from": "our own calculations"}, {"formula": "Ru", "share_of_atoms": 0.132}, {"formula": "Ir2ZnGa", "space_group": "Fm-3m", "share_of_atoms": 0.053, "formation_energy_eV_per_atom": -0.406, "structure_is_from": "the Materials Project"}], "energy_above_that_mixture_meV_per_atom": 73}, "structure": {"cell": {"a": 6.002}, "sites": [["Ru", "4a", 0, 0, 0], ["Ir", "4b", 0.5, 0.5, 0.5], ["Zn", "4c", 0.25, 0.25, 0.25], ["Ga", "4d", 0.75, 0.75, 0.75]], "relaxed_in": "r²SCAN", "before_relaxation": {"source": "a calculated one from the Alexandria database", "space_group": "F-43m", "cell": {"a": 6.066}, "sites": [["Ru", "4a", 0, 0, 0], ["Ir", "4b", 0.5, 0.5, 0.5], ["Zn", "4c", 0.25, 0.25, 0.25], ["Ga", "4d", 0.75, 0.75, 0.75]]}}, "notes_on_the_results": {"notes": ["The magnetic order is undecided, since the lowest states are too close to rank with confidence. DFT often gives a metal weak moments that the real one lacks, so this one's may not be real.", "Its states at the Fermi level have no value with spin–orbit coupling, since the ground state and the further runs with it and without it don't all have the same net moment, which may or may not be the coupling's doing.", "The moments vanish in a run with spin–orbit coupling, so the magnetic order that is given may exist only without it."]}, "run_times": {"relaxation_and_ground_state": ["The learned potential PET-MAD, first guess at the structure, which DFT may not use (4 atoms): 9 s on 4 vCPUs (Intel Xeon).", "r²SCAN single point, 9 runs: from 5 s (4 atoms, 9×9×9 k-mesh, light settings) to 19 s (8 atoms, 432 k-points, spin-polarised, light settings) on 4 vCPUs (AMD EPYC), summing to 92 s.", "r²SCAN relaxation, 2 runs (4 atoms): 11 s (9×9×9 k-mesh, spin-polarised, 5 steps) and 13 s (16×16×16 k-mesh, 3 steps) on 4 vCPUs (AMD EPYC).", "r²SCAN relaxation (4 atoms, 16×16×16 k-mesh, spin-polarised, 4 steps): 13 s on 16 vCPUs (AMD EPYC).", "r²SCAN single point with band energies (4 atoms, 16×16×16 k-mesh, bands at 145 k-points, spin-polarised): 18 s on 4 vCPUs (AMD EPYC).", "r²SCAN single point with density of states (4 atoms, 14×14×14 k-mesh, spin-polarised): 15 s on 4 vCPUs (AMD EPYC).", "r²SCAN+SOC single point with density of states, 2 runs (4 atoms, 14×14×14 k-mesh): 43 to 46 s each on 16 vCPUs (AMD EPYC).", "r²SCAN+SOC single point with density of states (4 atoms, 14×14×14 k-mesh): 5.2 min on 16 vCPUs (AMD EPYC).", "Together these used 2.0 vCPU-hours."]}}